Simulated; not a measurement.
{"formula": "Sr2Pb2HoCu3O8", "space_group": "P2_1/c", "property": "relaxed structure and formation energy", "method": {"name": "r²SCAN", "program": "our DFT code", "known_error": "On compounds of trivalent lanthanides with 4f in the core in our tests, it missed measured volumes by 1.5% and five formation enthalpies by 0.1 eV per atom on average. Its competing phases and elements may have used any of our builds. Put on one zero, their energies agreed within 0.13 meV per atom in nine of ten, but about one magnetic run in fifty ended in another state."}, "notes": ["A learned potential took the relaxation's first steps, and DFT finished it. No distortion of lower symmetry was looked for, except any that an order of spins or orbitals brings, so the crystal may be unstable against one.", "The values with spin–orbit coupling rest on a further run, with no atom moved and the spins started along c. All the others leave it out. In our tests on four compounds of Pb, formation energies lay 0.12 eV per atom below measured enthalpies on average without the coupling, and 0.03 below with it.", "The hull is built from a list of measured and predicted phases of these elements, in the same method. Most of those were relaxed by a learned potential and then loosely by DFT, which in a few left the potential's cell as it was.", "A label such as Cu1 counts that element's sites, in the structure's order.", "The relaxed crystal is itself among the listed phases, one from the Materials Project.", "Ho is calculated as trivalent, with its 4f electrons held in the core, so their moment and levels are left out. Its PAW file is pslibrary's, regenerated with an added f projector that was set by agreement with VASP.", "Holding 4f in the core leaves false steps in formation energy from one lanthanide to the next. In our tests against measurement, and relative to La₂O₃, the sesquioxides in plain r²SCAN are bound too weakly by 0.4 eV for each Pr, 0.25 for Nd and 0.1 for Sm, and too strongly by up to 0.1 for Tb to Er and 0.2 for Tm. Gd's and Lu's, with 4f in the valence, are 0.15 and 0.2 too weak on that scale. The steps are smaller in alloys. The energy above the hull mostly cancels these steps. r²SCAN binds monovalent Cu in oxides too weakly against divalent Cu and the metal, by about 0.1 eV for each Cu atom in our test against measurement. So it makes Cu₂O unstable against CuO and Cu, though the real one is stable. A frozen 4f shell overstates the lanthanides' contraction. In our r²SCAN tests against measured cells, insulators' volumes were typically 2% too large with Pr or Nd and 1 to 2% too small with Dy to Tm, against 0.5% too large with Y, La or Lu.", "Its values with spin–orbit coupling are our DFT code's without it, plus the changes that VASP finds in r²SCAN, since our DFT code can't add it with our PAW files that hold 4f electrons in the core.", "r²SCAN can choose the wrong magnetic order, or give one to a crystal that really has none."], "caution": "Some of these results are doubtful; see the notes after them.", "structure": {"cell": {"a": 15.704, "b": 5.412, "c": 5.372, "beta": 90.47}, "sites": [["Sr", "4e", 0.2196, 0.001, 0.0063], ["Pb", "4e", 0.3876, 0.0056, 0.4957], ["Ho", "2a", 0, 0, 0], ["Cu", "2b", 0.5, 0, 0], ["Cu", "4e", 0.1023, 0.5004, 0.0026], ["O", "4e", 0.0903, 0.7501, 0.2522], ["O", "4e", 0.092, 0.25, 0.2522], ["O", "4e", 0.2498, 0.5083, 0.0063], ["O", "4e", 0.3856, 0.0678, 0.0511]], "relaxed_in": "r²SCAN", "before_relaxation": {"source": "a calculated one from the Open Quantum Materials Database", "space_group": "P2_1/c", "cell": {"a": 15.698, "b": 5.401, "c": 5.361, "beta": 90.5}, "sites": [["Sr", "4e", 0.2203, 0.0003, 0.0053], ["Pb", "4e", 0.3887, 0.0032, 0.4987], ["Ho", "2a", 0, 0, 0], ["Cu", "2b", 0.5, 0, 0], ["Cu", "4e", 0.105, 0.5005, 0.0018], ["O", "4e", 0.0901, 0.75, 0.2516], ["O", "4e", 0.0923, 0.2499, 0.2515], ["O", "4e", 0.2503, 0.5122, 0.0079], ["O", "4e", 0.3848, 0.061, 0.0485]]}}, "values": {"formation_energy_eV_per_atom": -1.941, "energy_above_hull_meV_per_atom": 7, "band_gap_eV": 0.51, "gap_is_direct": false, "least_direct_gap_eV": 0.76, "density_g_per_cm3": 7.81, "volume_Å3_per_atom": 14.27, "magnetic_order_without_4f_moments": "antiferromagnetic", "kind_of_order_is_decided_in_this_method": true, "net_moment_without_4f_moments_μB_per_formula_unit": 0.0, "formation_energy_with_spin_orbit_eV_per_atom": -1.916, "band_gap_with_spin_orbit_eV": 0.49, "dimensions_of_bonding": 3, "is_polar": false, "nearest_neighbours_Å": {"Cu–O": 1.86, "Pb–O": 2.17, "Ho–O": 2.38, "Sr–O": 2.64}, "neighbours": {"Sr": "9 O at 2.64 to 2.79 Å", "Pb": "4 O (3 at 2.17 to 2.41 and 1 at 3.00 Å) [PbO₃ trigonal pyramid; 1 more O at 3.12 Å]", "Ho": "8 O (4 at 2.38 and 4 at 2.39 Å) [HoO₈ cube]", "Cu1": "2 O at 1.86 Å (180° apart)", "Cu2": "5 O (4 at 1.91 and 1 at 2.32 Å) [CuO₅ square pyramid]", "O1 and O2": "2 Cu at 1.91 Å (169 to 170° apart), 2 Ho at 2.38 to 2.39 Å and 2 Sr at 2.76 to 2.79 Å", "O3": "1 Pb at 2.17 Å, 1 Cu at 2.32 Å (Pb–O–Cu 176°) and 4 Sr at 2.71 to 2.79 Å", "O4": "1 Cu at 1.86 Å, 3 Pb (1 at 2.33, 1 at 2.41 and 1 at 3.00 Å) and 1 Sr at 2.64 Å"}, "shortest_distances_of_other_pairs_Å": {"Ho–Cu": 3.13, "Pb–Cu": 3.2, "Cu–Cu": 3.21, "Sr–Cu": 3.25, "Sr–Ho": 3.45, "Pb–Pb": 3.53, "Sr–Pb": 3.71, "Sr–Sr": 3.81, "Ho–Ho": 3.81}, "lowest_mixture_of_other_formulas": [{"formula": "SrCuO2", "space_group": "Cmcm", "share_of_atoms": 0.5, "formation_energy_eV_per_atom": -1.941, "structure_is_from": "the Materials Project"}, {"formula": "PbO", "space_group": "P4/nmm", "share_of_atoms": 0.25, "formation_energy_eV_per_atom": -1.248, "structure_is_from": "the Materials Project"}, {"formula": "Ho2O3", "space_group": "Ia-3", "share_of_atoms": 0.156, "formation_energy_eV_per_atom": -3.946, "structure_is_from": "the Materials Project"}, {"formula": "CuO", "space_group": "C2/c", "share_of_atoms": 0.062, "formation_energy_eV_per_atom": -0.771, "structure_is_from": "the Materials Project"}, {"formula": "Cu", "share_of_atoms": 0.031}], "energy_above_that_mixture_meV_per_atom": 7}, "notes_on_the_results": {"notes": ["Through its 9 O, Sr shares faces with 4 Sr, 1 Ho and 4 Cu, edges with 3 Pb, and corners with 4 Sr, 1 Pb, 4 Ho and 1 Cu. Through its 4 O, Pb shares edges with 3 Sr and 2 Pb, and corners with 1 Sr, 2 Pb (Pb–O–Pb 165°) and 4 Cu. Through its 8 O, Ho shares faces with 2 Sr, edges with 4 Ho and 8 Cu, and corners with 8 Sr. Through its 2 O, Cu1 shares corners with 2 Sr and 6 Pb. Through its 5 O, Cu2 shares faces with 4 Sr, edges with 4 Ho, and corners with 1 Pb and 4 Cu (Cu–O–Cu 169 to 170°).", "The formation energy is relative to fcc Sr (ferromagnetic in r²SCAN, unlike the real metal; the moments lower that metal by about 8 meV per Sr atom), fcc Pb, hcp Ho (taken without spin, though weak 5d moments would lower that metal by about 20 meV per atom in r²SCAN with 4f frozen), fcc Cu and O₂ molecules.", "Another structure of this formula, one from the Materials Project in space group P4/mmm, lies 8 meV per atom above the crystal.", "The band gap is indirect, from a point near k = (0.47, 0.49, 0) to the zone-boundary point k = (0.5, 0.5, −0.5). The least direct gap lies at the zone-boundary point k = (0.5, 0.5, −0.5). Here k is in the reciprocal axes of the conventional cell.", "In VASP's r²SCAN, the gap with spin–orbit coupling is 0.49 eV, against 0.50 eV without it. Spin–orbit coupling changes the gap by at most a third, and on average narrows the direct gaps by under a third of the least one, so the bands are taken not to be inverted by it. Its band edges weren't searched for again with spin–orbit coupling, so its gap with that may be too wide.", "Without a U, the gap in r²SCAN of a compound with moments on an open d shell can be several times too narrow."]}, "run_times": {"relaxation_and_ground_state": ["The learned potential PET-OMat, first guess at the structure, which DFT may not use (32 atoms): 9 s on 4 vCPUs (AMD EPYC).", "Our DFT code, r²SCAN single point, 15 runs: from 8 s (32 atoms, 18 k-points, spin-polarised) to 65 s (32 atoms, 100 k-points, spin-polarised) on 16 vCPUs (AMD EPYC), summing to 7.2 min.", "Our DFT code, r²SCAN relaxation, 6 runs (32 atoms, 100 k-points, spin-polarised): from 63 s (6 steps) to 1.9 min (5 steps) on 16 vCPUs, summing to 8.7 min.", "Our DFT code, r²SCAN single point with band energies, 5 runs (32 atoms, 100 k-points, spin-polarised): from 71 s (bands at 19 k-points) to 2.3 min (bands at 95 k-points) on 16 vCPUs (AMD EPYC), summing to 8.3 min."]}}